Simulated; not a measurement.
{"formula": "BaGaAsF", "space_group": "P4/nmm", "property": "orbital make-up of the electronic states", "method": {"name": "r²SCAN, with Löwdin's projections of the states", "program": "our DFT code", "known_error": "In our tests on 61 crystals, our DFT code and VASP agreed within 0.05 eV on a centre and 1 point on a share nine times in ten, but another choice of orbitals often changes a share by 10 to 60% of itself, and typically moves a centre by 0.1 eV, or by 0.3 for an early metal's d and 0.7 for a metal's p."}, "notes": ["Our DFT code projects the states on free atoms' orbitals, made orthogonal by Löwdin's method, and our own script averages over energy, so counts and shares are approximate.", "A shell's centre is the mean energy of the middle 80% of its filled states, over all its element's atoms, and its marks are the means around their 10% and 90% points. Its count includes its share of the bonds, so a formally empty shell has one too.", "Energies are from the Fermi level, and states are counted down to −12 eV, or −17 for Ba 5p, Ga 4s and As 4s. A shell may have gaps between its marks, so its centre is a mean and needn't be a level. Weight in a distant band can pull a mark far out, and the centre too.", "Densities of states are of both spins, and are converged to about 5%, except beside narrow peaks and in dips. Those at the Fermi level are averaged over about 0.1 eV, so beside a steep edge they take in its tail.", "The rest of the states lies in shells that aren't named, such as most elements' outer s, or in no orbital, as between the atoms. Most metals' empty p shells aren't projected on, so their neighbours' counts and shares take in part of that weight.", "The empty d shell of Ba is projected on for the shares, and not for the counts.", "The d shell of Ba is wide enough to take in part of the neighbours' states, so its weight at the Fermi level can be too high.", "These states are calculated without spin–orbit coupling, which would split Ba 5p."], "caution": "Some of these results are doubtful; see the notes after them.", "structure": {"origin_choice": 2, "cell": {"a": 4.645, "c": 8.331}, "sites": [["Ba", "2c", 0.25, 0.25, 0.3397], ["Ga", "2a", 0.75, 0.25, 0], ["As", "2c", 0.25, 0.25, 0.8568], ["F", "2b", 0.75, 0.25, 0.5]], "relaxed_in": "r²SCAN", "starting_structure": "a calculated one from the Alexandria database"}, "values": {"filled_shells": {"Ba 5p": {"electrons_per_atom": 5.9, "centre_eV": -14.52, "lower_mark_eV": -14.7, "upper_mark_eV": -13.7}, "Ga 4s": {"electrons_per_atom": 1.4, "centre_eV": -6.1, "lower_mark_eV": -11.5, "upper_mark_eV": -1.0}, "Ga 4p": {"electrons_per_atom": 1.6, "centre_eV": -4.29, "lower_mark_eV": -10.9, "upper_mark_eV": -0.8}, "As 4s": {"electrons_per_atom": 1.6, "centre_eV": -11.33, "lower_mark_eV": -13.2, "upper_mark_eV": -5.7}, "As 4p": {"electrons_per_atom": 3.8, "centre_eV": -3.66, "lower_mark_eV": -7.0, "upper_mark_eV": -1.9}, "F 2p": {"electrons_per_atom": 5.7, "centre_eV": -6.78, "lower_mark_eV": -7.0, "upper_mark_eV": -6.5}}, "states_at_the_fermi_level_per_eV_per_atom": 0.16, "mean_states_per_eV_per_atom_in_ranges_from_the_fermi_level": {"−1.5 to 0 eV": 0.13, "−0.3 to 0 eV": 0.13, "0 to 0.3 eV": 0.23, "0 to 1.5 eV": 0.23}, "shares_at_the_fermi_level_percent": {"Ga 4p": 33, "Ba 5d": 20, "Ga 4s": 18, "As 4p": 16, "As 4s": 6, "F 2p": 1, "the rest": 6}, "states_at_the_fermi_level_per_eV_per_atom_of_its_element": {"Ba 5d": 0.13, "Ga 4s": 0.12, "Ga 4p": 0.22, "As 4s": 0.041, "As 4p": 0.11, "F 2p": 0.007}}, "ground_state": {"method": "r²SCAN", "program": "our DFT code", "energy_above_hull_meV_per_atom": 93, "magnetic_order": "none"}, "notes_on_the_results": {"notes": ["What a shell has below the lowest energy that is counted, as in the 2s bands of N, O and F, is left out, so its count can be short. That limit may run through a band here, so the marks and centres of Ga 4p may depend on it.", "Within 1.5 eV of the Fermi level the density of states, per eV and atom and averaged over about 0.1 eV, is highest (0.31) at the upper end of that range. Within 1.5 eV of the Fermi level it is lowest (0.079) at the lower end of that range."]}, "run_times": {"this_property": ["Our DFT code, r²SCAN single point with density of states, 2 runs (8 atoms, 320 k-points, 1,568-point k-mesh for the density of states): 23 to 38 s each on 16 vCPUs (Intel Xeon).", "Of these, the runs added for the analysis of the shells (methods run: r²SCAN) used 6.1 vCPU-minutes.", "Of these, the runs added for the analysis of the Fermi level (methods run: r²SCAN) used 10 vCPU-minutes.", "A calculation may also rest on runs that weren't added for it."]}}